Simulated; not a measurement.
{"formula": "AlP", "crystal": "AlP", "space_group": "F-43m", "property": "how much a point defect lowers the lattice thermal conductivity", "of": {"defect": "H between the atoms", "charge": 1, "unpaired_electrons": 0, "masses_amu": {"H": 1.0}, "1e20_per_cm3_as_percent_of_the_atoms": 0.2}, "series": ["Defects between the atoms in AlP, at a charge of +1, as scatterers of heat", "H between the atoms in AlP, at each charge, as a scatterer of heat", "H between the atoms in different crystals, at a charge of +1, as a scatterer of heat"], "method": {"programs": "VASP 6.6.1 for the forces, phono3py 4.13 for three-phonon scattering and the Boltzmann equation, FourPhonon 1.3 for four-phonon scattering, and our own scripts for the sum over the three lowest branches, isotope scattering (by Tamura's formula), relaxations, force constants and T-matrix", "steps": ["The defect's spin and starting structure were taken from a separate search of ours in VASP, among several structures. By that search's energies in r²SCAN, set against HSE06's band edges, this is its stable charge for Fermi levels from 0 to 1.4 eV above the valence-band top, in a gap of 2.28 eV.", "It was relaxed in r²SCAN in supercells of 64 and 216 sites, and from r²SCAN's structure in HSE06 and in PBEsol in 64, each at that method's own lattice constants, in a uniform background charge. Since one k-point can distort a defect in the small supercell, r²SCAN relaxed it there with 4 symmetric ones, and the force that one alone then leaves was taken out of the other two methods' first relaxations. Its distances and stretching constants are given for the large supercell in r²SCAN, and for the small one in the other two.", "In each of those, force constants were calculated for the guest and its first neighbours, and for any far-moved or spin-bearing atoms and their neighbours, by moves of ±0.02 Å, with symmetry used for equivalent atoms. In r²SCAN's small supercell that was done for the nearest 16 atoms, out to about the second neighbours, and every method takes the outer ones' part from there. HSE06 and PBEsol take the change from the small supercell to the large one from r²SCAN. Further out, to about 11 Å, the change in the force constants comes from the defect's strain and the pure crystal's third-order constants.", "Each phonon's rate of scattering is the T-matrix's, which holds to all orders for one defect in an endless crystal (after Mingo and others, 2010). It's averaged over the defect's orientations, multiplied by the concentration, and added to the phonon's other rates. A rate that is given for a frequency is a weighted mean over the phonons within about 12% of it, each scaled to it as the fourth power (or within about 20% and as the square, for the pure crystal's). So near a sharp resonance it can be far from the rate at that very frequency. Mass and bonds interfere, so their separate parts don't add up to the whole. A resonance here is a frequency at which one scattering channel's phase shift rises through an odd multiple of π/2, where that channel scatters as strongly as it can. It may be sharp or very broad, and is counted only if the shift goes on by at least 0.1π before it falls back. The shifts are found with the crystal's spectrum smoothed over about 0.2% of its highest frequency, so a resonance that needs a sharper feature of that spectrum, such as a flat band's edge, isn't counted. In 200 tests on coarser grids of frequencies and wavevectors, 96% gave the same result within 3%. In the others the lowest resonance moved by up to 60%, or was found on only one grid.", "The pure crystal was relaxed in each method, at 0 K and with no thermal expansion. HSE06's was relaxed in r²SCAN with the hybrid's change in the forces and stress added, as found in a supercell of 64 atoms.", "Its harmonic force constants come from moving each atom by ±0.02 Å, in r²SCAN in a supercell of 216 atoms. HSE06's and PBEsol's are those, plus the method's own difference from r²SCAN in 64 atoms. Each supercell has one k-point, away from Γ, and a cutoff of 420 eV. The dipoles' long-range part has VASP's Born charges in PBEsol, and the electronic permittivity in r²SCAN from our DFT code. It's multiplied by 1.00 in HSE06 and 0.90 in PBEsol, as fitted to their distant force constants.", "Its third- and fourth-order constants were fitted to the forces in small, randomly shaken supercells, in r²SCAN and in PBEsol. HSE06 has no fit of its own. It takes r²SCAN's, with the third order multiplied by 1.00, the ratio of the two methods' cubic forces in one shaken supercell.", "The conductivity is the lattice's alone, with three-phonon, four-phonon and natural isotope scattering, and is a mean over directions unless one is named. Relaxation times were summed over a mesh of 29,791 wavevectors, except in the three lowest branches, which our own script summed over 6,000 distinct ones that crowd towards Γ. There the three- and four-phonon rates are interpolated, with the three-phonon ones near Γ calculated on meshes two and four times as fine. For longer waves than were calculated, both are taken to fall as the square of the frequency. What the full solution of the Boltzmann equation adds to the relaxation times' result was taken from a mesh of 9,261 wavevectors, and the tunnelling between branches was added."], "known_error": "This method missed our pass mark against measurements at 300 K. For 11 impurities that give few free carriers, r²SCAN's added thermal resistivity is typically off by a factor of 1.6, either way, where the mark was 1.5. The worst three are off by 2.5 to 3, and the conductivity itself typically by 22%. Of 21 pairs of their samples that differ clearly, 15 are in the right order. A twelfth impurity gave no result. No interstitial is in that check. It's much worse for dopants that give free carriers. For five in Si, 3C-SiC and GaN, the measured added resistivity is typically four times r²SCAN's, and can be far more, probably because the carriers' own scattering is left out. So these values aren't those of a crystal with that many free carriers. The change in the force constants is cut off beyond the nearest atoms, in every method alike. Against r²SCAN's own forces for a frozen sound wave, on ten dopants, that put the bonds' part of the scattering off by about 10% in the middle of the acoustic band, and by a typical factor of 1.5 (2.7 at worst) at the lowest frequencies tested, either way. Against published calculations of 12 defects, r²SCAN's added resistivity is within 40% for nine. For three shallow dopants it's about two to four times smaller than theirs, which we haven't explained."}, "results": {"r²SCAN": {"mean_conductivity_at_300_K_without_free_carriers_W_per_m_K": {"pure": 107, "1e17 per cm³": 106, "1e18 per cm³": 100, "1e19 per cm³": 80.8, "1e20 per cm³": 40.9, "1e21 per cm³": 10.8}, "defects_per_cm3_that_lower_it_by": {"a tenth": 1.9e+18, "half": 5.1e+19}, "with_1e20_defects_per_cm3": {"fall_at_300_K_percent": 62, "added_thermal_resistivity_at_300_K_m_K_per_kW": 15, "conductivity_at_300_K_with_part_of_the_scattering_W_per_m_K": {"the change of the bonds alone, as if the guest had no mass": 40.9}, "other_conductivities_W_per_m_K": {"at 200 K": {"pure": 195, "with_defects": 52.3}, "at 400 K": {"pure": 73.8, "with_defects": 33.6}, "at 600 K": {"pure": 44.3, "with_defects": 24.5}, "with boundaries that limit free paths to 20 nm, at 300 K": {"pure": 14.5, "with_defects": 11.2}, "with boundaries that limit free paths to 100 nm, at 300 K": {"pure": 37.5, "with_defects": 22.1}, "with boundaries that limit free paths to 1000 nm, at 300 K": {"pure": 76.3, "with_defects": 31.8}}, "below_which_half_of_the_heat_is_carried_by_relaxation_times_at_300_K": {"frequency_THz": {"pure": 3.4}, "free_path_nm": {"pure": 190}}, "mean_scattering_rates_of_phonons_at_300_K_per_ns": {"1 THz": {"by_the_defects": 13, "by_their_bonds_alone": 9.7, "in_the_pure_crystal": 2.7}, "1.5 THz": {"by_the_defects": 590, "by_their_bonds_alone": 350, "in_the_pure_crystal": 5.5}, "2 THz": {"by_the_defects": 160, "by_their_bonds_alone": 350, "in_the_pure_crystal": 6.9}, "3 THz": {"by_the_defects": 47, "by_their_bonds_alone": 64, "in_the_pure_crystal": 25}, "4 THz": {"by_the_defects": 73, "by_their_bonds_alone": 76, "in_the_pure_crystal": 40}, "6 THz": {"by_the_defects": 65, "by_their_bonds_alone": 53, "in_the_pure_crystal": 56}}}, "lowest_resonance": {"frequency_THz": 1.5}, "the_guest's_neighbours": [{"to": "1 P", "distance_Å": 1.42, "stretching_constant_eV_per_Å2": 16.9}, {"to": "1 Al", "distance_Å": 1.87, "stretching_constant_eV_per_Å2": 1.2}, {"to": "2 Al", "distance_Å": 3.01, "stretching_constant_eV_per_Å2": 0.2}, {"to": "1 Al", "distance_Å": 3.06, "stretching_constant_eV_per_Å2": 0.2}, {"to": "1 P", "distance_Å": 3.1, "stretching_constant_eV_per_Å2": 0.5}], "principal_stiffnesses_against_moving_that_atom_alone_eV_per_Å2": {"H": [0.3, 0.3, 20.5]}}, "HSE06": {"no_result": "The force constants that HSE06 takes from r²SCAN are for a turned or mirrored copy of its distortion, so they don't fit its own, and no values are given."}, "PBEsol": {"no_result": "The force constants that PBEsol takes from r²SCAN are for a turned or mirrored copy of its distortion, so they don't fit its own, and no values are given."}}, "agreement": "Fewer than two methods gave a result, so there's nothing to compare.", "structure": {"host": {"cell_in_Å": {"r²SCAN": {"a": 5.473}, "HSE06": {"a": 5.47}, "PBEsol": {"a": 5.471}}, "sites_in_r²SCAN": [["Al", "4a", 0.0, 0.0, 0.0], ["P", "4c", 0.25, 0.25, 0.25]], "starting_structure": "a measured one from the Crystallography Open Database"}, "the_guest's_place_in_r²SCAN_as_fractions_of_the_cell": [0.134, 0.855, 0.865], "nearby_atoms_in_r²SCAN_in_Å_from_the_guest_with_x_along_a_and_y_in_the_plane_of_a_and_b": [["H", 0.0, 0.0, 0.0], ["P", 0.84, -0.78, -0.84], ["Al", -1.06, 1.12, 1.06], ["Al", 2.09, -2.03, 0.78], ["Al", -0.77, -2.03, -2.09], ["Al", 2.08, 0.84, -2.08], ["P", -2.15, -0.59, 2.15], ["P", -2.15, 2.21, -0.65], ["P", 0.66, 2.21, 2.15], ["P", -2.11, -3.31, -0.63], ["P", 0.63, -3.31, 2.11], ["P", -2.1, -0.57, -3.37], ["P", 3.37, -0.57, 2.11], ["P", 3.37, 2.17, -0.62], ["P", 0.63, 2.17, -3.37], ["Al", -3.5, -1.94, 0.72], ["Al", -0.72, -1.94, 3.5], ["Al", -3.5, 0.78, -2.0], ["Al", 2.01, 0.78, 3.5], ["Al", 2.01, 3.56, 0.72], ["Al", -0.72, 3.56, -2.0]]}, "notes": {"on all the methods": ["These values are for this defect alone, spread at random, with no clusters or precipitates. The higher concentrations may be far more than the crystal can dissolve.", "A charged defect comes with free carriers or with other defects that balance its charge, and their own scattering is left out, as is any heat that carriers conduct. For a shallow dopant, the free carriers can scatter more than the dopant does.", "The charge's pull on the ions is included only within the supercell. In 16 tests in r²SCAN, carrying it on to 11 Å by Coulomb's law typically raised the added resistivity by about 10% (from −4 to +21%), so it's probably a little low here, unless other charges screen that pull. The rates at the lowest frequencies typically rose by half, and at most nearly threefold, while some others fell. In 56 more tests it moved the lowest resonance by over 10% in about a tenth, and at most by a factor of two.", "Spin–orbit coupling is left out.", "In r²SCAN, the added resistivity at 1e20 per cm³ changes by under 0.1% without the finest mesh of wavevectors, by relaxation times, and by 0.21% if the second neighbours' own force constants come from the strain alone.", "The pure crystal's own force constants and scattering rates were calculated once beforehand, in 86 core-hours, which the runs below leave out.", "VASP prints its BRMIX warning once in a charged cell's first, rough run, since that starts from neutral atoms' density. That one is harmless."], "on r²SCAN": ["The guest is held so loosely that it would move by 0.78 Å (root mean square) along its softest direction at 300 K, against 0.08 Å in the pure crystal. Harmonic force constants describe that poorly, so these values are rough."]}, "run_times": ["r²SCAN relaxation in VASP, 5 runs (65 to 217 atoms): 71 to 1,489 s each on 32 vCPUs (AMD EPYC, Intel Xeon).", "r²SCAN relaxation in VASP (65 atoms): 33 s on 16 vCPUs (AMD EPYC).", "r²SCAN force constants in VASP (65 atoms): 1,555 s on 16 vCPUs (Intel Xeon).", "the change in the force constants, and the supercell's stability, 5 runs: 1 to 2 s each on 4 vCPUs (AMD EPYC, Intel Xeon).", "r²SCAN force constants in VASP, 7 runs (217 atoms): 1,009 to 1,754 s each on 32 vCPUs (AMD EPYC, Intel Xeon).", "the T-matrix, and the Boltzmann equation in phono3py, 3 runs: 351 to 369 s each on 16 vCPUs (AMD EPYC, Intel Xeon).", "the scattering's phase shifts, for any resonances, 3 runs: 69 to 91 s each on 16 vCPUs (AMD EPYC, Intel Xeon).", "HSE06 relaxation in VASP (65 atoms): 879 s on 16 vCPUs (AMD EPYC).", "HSE06 force constants in VASP, 2 runs (65 atoms): 1,398 to 1,536 s each on 16 vCPUs (AMD EPYC).", "PBEsol relaxation in VASP, 5 runs (65 atoms): 23 to 233 s each on 16 vCPUs (AMD EPYC, Intel Xeon).", "PBEsol force constants in VASP, 2 runs (65 atoms): 404 to 479 s each on 16 vCPUs (AMD EPYC).", "PBEsol relaxation in VASP, 3 runs (65 atoms): 81 to 436 s each on 32 vCPUs (AMD EPYC, Intel Xeon)."]}